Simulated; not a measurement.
{"formula": "Ag2BeGeS4", "space_group": "I-4", "property": "point defect", "of": {"defect": "F on S's site"}, "method": {"name": "HSE06 supercell at one k-point, with the atoms held where r²SCAN left them after a search in PBEsol, and corrected for its size", "program": "VASP 6.6.1, with our DFT code for the band gap and the permittivities, and pydefect 0.10.1 for the correction", "known_error": "Twenty donors' levels were 0.13 eV from measured ones on average, but the eight deeper than 0.1 eV were 0.3 off and the worst 1.2."}, "notes": ["Charges from +1 to −1 were calculated, in a supercell of 48 atoms whose images lie 10.2 Å apart. There, at one mean-value k-point, away from Γ, VASP relaxed nine defect structures with PBEsol, and then, with r²SCAN, the best at each charge that the defect held. A relaxation stops, often at its first step in the second functional, once it is predicted to gain under 4 meV more in the first or 8 meV in the second, and that gain is counted. One that runs out of steps may have up to 50 meV left. The size correction (after Kumagai and Oba) uses a static permittivity of 8.9 to 9.1 by axis.", "Only the nearest neighbours are listed, so longer bonds may be left out.", "The remaining notes are on the crystal's structure and ground state.", "r²SCAN puts Cu's and Ag's filled d levels too high, so such a compound's gap is typically 0.6 to 1.1 eV too narrow, and can close."], "caution": "Some of these results are doubtful; see the notes after them.", "values": {"host_band_gap_eV": 2.66, "stable_charges": [1, 0, -1], "transition_levels": [{"charges": "+1/0", "above_valence_band_eV": 1.21, "below_conduction_band_eV": 1.45}, {"charges": "0/-1", "above_valence_band_eV": 1.27, "below_conduction_band_eV": 1.39}]}, "structure": {"cell": {"a": 5.67, "c": 9.837}, "sites": [["Ag", "2a", 0, 0, 0], ["Ag", "2c", 0, 0.5, 0.25], ["Be", "2b", 0, 0, 0.5], ["Ge", "2d", 0, 0.5, 0.75], ["S", "8g", 0.194, 0.2426, 0.6193]], "relaxed_in": "r²SCAN", "starting_structure": "a calculated one, made by putting other elements into a structure from the Materials Project or the Crystallography Open Database and relaxing it with the learned potential PET-OMat"}, "ground_state": {"method": "r²SCAN", "program": "our DFT code", "energy_above_hull_meV_per_atom": 0, "magnetic_order": "none"}, "notes_on_the_results": {"notes": ["VASP then ran HSE06 on four of the defect's structures and on the perfect cell, with the atoms held. Those are the states that were stable in r²SCAN or might become so, and the hybrid hasn't tested any other charge. The valence-band top is the perfect cell's highest level, moved by r²SCAN's step from its k-point to the true top, and the gap of 2.7 eV is HSE06's by our DFT code.", "As the Fermi level rises through the gap, the defect's charge goes from +1 to 0, then −1. (+1/0) lies 1.21 eV above the valence-band top and 1.45 eV below the conduction-band bottom. (0/−1) lies 1.27 eV above the valence-band top and 1.39 eV below the conduction-band bottom.", "Counting from the valence-band top, the study from r²SCAN's energies, in the same gap, has (+1/0) at 1.06 eV; (0/−1) at 1.18 eV.", "At a charge of +1, it has 1 Be at 1.60 Å and 1 Ge at 2.06 Å, where S had 1 Be at 2.12 Å, 1 Ge at 2.23 Å and 2 Ag at 2.56 Å (of which 2 Ag are now 3.46 Å away), and lies 0.6 Å off the site. At a charge of 0, with one unpaired electron and 55% of the atoms' spin on one Ge and one S, it has 1 Be at 1.47 Å and 1 Ag at 2.74 Å, where S had 1 Be at 2.12 Å, 1 Ge at 2.23 Å and 2 Ag at 2.56 Å (of which 1 Ag is now 2.88 Å away and 1 Ge is now 2.74 Å away), and lies 0.7 Å off the site. At a charge of −1, it has 1 Be at 1.47 Å and 2 Ag at 2.54 to 2.62 Å, where S had 1 Be at 2.12 Å, 1 Ge at 2.23 Å and 2 Ag at 2.56 Å (of which 1 Ge is now 2.83 Å away), and lies 0.9 Å off the site.", "The charge 0 is stable by only 0.03 eV, which is within this method's error, so it may not be stable at all. HSE06 often makes so wide a gap too narrow, by a few tenths of an eV or, in the widest, by over 2 eV, so levels may lie further from one edge or both than is given, and one just inside the true gap may be missed."]}, "run_times": {"this_property": ["Our DFT code, r²SCAN single point (8 atoms, 4×4×4 k-mesh): 5 s on 4 vCPUs (AMD EPYC).", "Our DFT code, HSE06 single point with band energies (8 atoms, 4×4×4 k-mesh, bands at 2 k-points): 28 s on 16 vCPUs (AMD EPYC).", "Our DFT code, r²SCAN single point with band energies (8 atoms, 5×5×5 k-mesh, bands at 4 k-points): 7 s on 4 vCPUs (AMD EPYC).", "Our DFT code, r²SCAN DFPT Γ-point phonons, permittivity and Born charges with their ground state (8 atoms, 5×5×5 k-mesh, further k-points of its own for the field's response): 27 s on 16 vCPUs (AMD EPYC).", "pydefect, finite-size charge corrections, 13 runs: 2 to 3 s each on 4 vCPUs, summing to 28 s.", "Its runs, timed or not, include those on the perfect crystal, and the semilocal search for the defect's structures."]}}